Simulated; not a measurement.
{"material": "Sb(0001) on NiSi(111) (MnP structure)", "family": "metal films on silicides and a germanide", "design": {"metal": "Sb(0001)", "substrate": "NiSi(111)"}, "interface": "Sb(0001) on NiSi(111) (MnP structure)", "metal_structure": "α-arsenic", "model": "A clean film on a clean face, at 0 K. It is strained to a common cell with at least six of its atoms to a layer, and never to a smaller one or a multiple of that, even where the two lattices match, so it usually meets the face at many different sites. The work of adhesion is the work to part them, or twice the metal's surface energy if that is less. The contact angle follows from it by the Young–Dupré equation.", "method": "r²SCAN+rVV10 with PAW at 450 eV, in the DFT code. The learned potential PET-MAD searched for the face's reconstruction and the film's placing, and DFT relaxed the lowest that it found, with the ceramic's lower half held and the film's outer layers rigid. There is no dipole correction. Each material's crystal and surface energy, and an insulator's band edges, were calculated once beforehand, and aren't among this design's timed runs.", "check_against_measurements": {"summary": "No measurement of wetting was found for these crystals, so the values are unchecked. On insulating oxides and halides, the same method's changes were 0.73 J/m² off, against 0.84 for predicting none.", "properties": {}}, "work_of_adhesion_J_per_m2": 0.6, "work_to_part_J_per_m2": 1.07, "work_to_part_before_sides_relax_J_per_m2": 1.5, "work_to_part_by_PET_MAD_J_per_m2": 0.76, "given_back_as_sides_relax_J_per_m2": {"film": 0.3, "ceramic": 0.13}, "contact_angle_degrees": 0, "metal_surface_energy_J_per_m2": 0.3, "ceramic_surface_energy_mean_of_both_faces_J_per_m2": 2.08, "first_layer_above_highest_ceramic_atom_angstrom": 1.58, "first_layer_to_nearest_ceramic_atom": {"Sb–Ni": {"least_angstrom": 2.55, "mean_angstrom": 2.7, "film_atoms": 7, "film_atoms_near_the_least": 6, "near_means_within_angstrom": 0.35}, "Sb–Si": {"least_angstrom": 2.64, "mean_angstrom": 2.86, "film_atoms": 7, "film_atoms_near_the_least": 6, "near_means_within_angstrom": 0.35}}, "in_the_top_angstrom_of_a_cell_of_the_bare_face": "3 Ni and 4 Si", "area_angstrom2": 113.7, "film_principal_strains": [0.0325, -0.0303], "angle_as_laid_between_film_shortest_in_plane_bond_and_face_shortest_repeat_degrees": 24.8, "k_mesh": [4, 2, 1], "crystals": ["NiSi is indexed in Pnma, with a = 5.106 Å, b = 3.337 Å, c = 5.549 Å, as DFT relaxed it. It started from the Crystallography Open Database's entry 2300558, which PET-MAD relaxed first.", "Sb is indexed in R-3m, with a = 4.328 Å, c = 11.344 Å, as DFT relaxed it. It started from the Crystallography Open Database's entry 9009655, which PET-MAD relaxed first."], "structure_relaxed_by_PET_MAD": {"cell_angstrom": [[4.275, 6.212, 0.0], [-14.025, 6.212, 0.0], [0.0, 0.0, 30.949]], "elements": ["Ni", "Ni", "Ni", "Si", "Si", "Si", "Ni", "Ni", "Ni", "Si", "Si", "Si", "Si", "Si", "Si", "Ni", "Ni", "Ni", "Si", "Si", "Si", "Ni", "Ni", "Ni", "Ni", "Ni", "Ni", "Si", "Si", "Si", "Ni", "Ni", "Ni", "Si", "Si", "Si", "Si", "Si", "Si", "Ni", "Ni", "Ni", "Si", "Si", "Si", "Ni", "Ni", "Ni", "Ni", "Ni", "Ni", "Si", "Si", "Si", "Ni", "Ni", "Ni", "Si", "Si", "Si", "Si", "Si", "Si", "Ni", "Ni", "Ni", "Si", "Si", "Si", "Ni", "Ni", "Ni", "Ni", "Ni", "Ni", "Si", "Si", "Si", "Ni", "Ni", "Ni", "Si", "Si", "Si", "Si", "Si", "Si", "Ni", "Ni", "Ni", "Si", "Si", "Si", "Ni", "Ni", "Ni", "Sb", "Sb", "Sb", "Sb", "Sb", "Sb", "Sb", "Sb", "Sb", "Sb", "Sb", "Sb", "Sb", "Sb", "Sb", "Sb", "Sb", "Sb", "Sb", "Sb", "Sb", "Sb", "Sb", "Sb", "Sb", "Sb", "Sb", "Sb", "Sb", "Sb", "Sb", "Sb", "Sb", "Sb", "Sb", "Sb", "Sb", "Sb", "Sb", "Sb", "Sb", "Sb"], "positions_angstrom": [[-5.387, 9.646, 5.5], [-11.487, 9.646, 5.5], [-3.562, 3.434, 5.5], [-7.55, 9.179, 5.784], [0.375, 2.966, 5.784], [-5.725, 2.966, 5.784], [-9.238, 10.755, 6.157], [-1.313, 4.543, 6.157], [-7.412, 4.543, 6.157], [-11.949, 6.2, 6.136], [0.251, 6.2, 6.136], [-5.849, 6.2, 6.136], [-9.584, 5.547, 6.048], [2.616, 5.547, 6.048], [-3.484, 5.547, 6.048], [-8.024, 7.055, 6.418], [-0.099, 0.843, 6.418], [-1.924, 7.055, 6.418], [-3.733, 8.477, 6.472], [-9.833, 8.477, 6.472], [-1.908, 2.265, 6.472], [-5.943, 8.16, 7.347], [-12.043, 8.16, 7.347], [-4.117, 1.948, 7.347], [-6.888, 10.644, 7.529], [1.037, 4.431, 7.529], [-5.063, 4.431, 7.529], [-7.3, 4.106, 8.31], [-9.125, 10.318, 8.31], [-1.2, 4.106, 8.31], [-9.026, 5.622, 8.47], [3.174, 5.622, 8.47], [-2.926, 5.622, 8.47], [-7.624, 7.382, 8.656], [0.301, 1.17, 8.656], [-1.525, 7.382, 8.656], [-5.173, 6.4, 8.691], [-11.273, 6.4, 8.691], [0.927, 6.4, 8.691], [-3.765, 8.162, 8.837], [-9.865, 8.162, 8.837], [-1.939, 1.95, 8.837], [-5.483, 9.692, 9.061], [-11.583, 9.692, 9.061], [-3.658, 3.48, 9.061], [-7.723, 9.371, 9.784], [0.202, 3.158, 9.784], [-5.898, 3.158, 9.784], [-8.7, 11.843, 10.082], [-0.766, 5.637, 10.067], [-6.87, 5.637, 10.062], [-9.112, 5.325, 10.769], [3.08, 5.33, 10.776], [-3.008, 5.352, 10.779], [-4.736, 6.866, 10.998], [-10.83, 6.842, 10.989], [1.364, 6.864, 10.992], [-3.317, 8.624, 11.151], [-9.424, 8.607, 11.15], [-1.499, 2.422, 11.157], [-6.972, 7.632, 11.174], [0.946, 1.42, 11.188], [-0.883, 7.629, 11.193], [-5.552, 9.381, 11.329], [-11.66, 9.375, 11.329], [-3.741, 3.182, 11.356], [-7.297, 10.861, 11.577], [0.646, 4.696, 11.576], [-5.448, 4.699, 11.548], [-7.701, 4.403, 12.297], [-9.568, 10.575, 12.347], [-1.597, 4.43, 12.311], [-2.598, 6.905, 12.547], [-8.653, 6.85, 12.521], [-0.75, 0.656, 12.515], [-4.803, 6.568, 13.333], [-10.913, 6.494, 13.254], [1.295, 6.623, 13.324], [-6.527, 8.058, 13.414], [-12.618, 8.045, 13.441], [-0.465, 8.066, 13.445], [-5.056, 9.728, 13.692], [-11.241, 9.782, 13.695], [-3.121, 3.374, 13.706], [-2.703, 8.869, 13.765], [-8.738, 8.81, 13.687], [-0.828, 2.601, 13.763], [-7.31, 10.54, 13.873], [0.608, 4.377, 13.832], [-5.453, 4.326, 13.786], [-13.285, 5.917, 14.014], [-1.105, 5.961, 14.042], [-7.146, 5.922, 14.029], [-9.421, 5.594, 14.673], [2.85, 5.581, 14.615], [-3.279, 5.472, 14.568], [-3.611, 7.63, 16.21], [-0.011, 9.847, 16.232], [-7.112, 10.547, 16.409], [-3.297, 12.268, 16.632], [-10.374, 13.548, 16.31], [-6.211, 14.144, 15.677], [-14.383, 11.366, 16.476], [-0.77, 12.005, 18.08], [-1.287, 7.557, 17.919], [-8.572, 8.48, 17.91], [-4.635, 10.012, 17.847], [-11.553, 10.915, 16.96], [-8.057, 12.867, 17.916], [-11.646, 15.616, 17.98], [-2.167, 9.885, 20.158], [-2.606, 5.448, 20.158], [-5.563, 12.548, 20.158], [-6.002, 8.11, 20.158], [-8.96, 15.21, 20.158], [-9.399, 10.773, 20.158], [-12.795, 13.435, 20.158], [-3.592, 7.814, 21.668], [0.244, 9.589, 21.668], [-6.988, 10.477, 21.668], [-3.153, 12.252, 21.668], [-10.385, 13.139, 21.668], [-6.549, 14.914, 21.668], [-14.22, 11.364, 21.668], [-0.742, 11.956, 23.939], [-1.181, 7.519, 23.939], [-8.413, 8.406, 23.939], [-4.578, 10.181, 23.939], [-11.81, 11.068, 23.939], [-7.974, 12.843, 23.939], [-11.371, 15.506, 23.939], [-2.167, 9.885, 25.449], [-2.606, 5.448, 25.449], [-5.563, 12.548, 25.449], [-6.002, 8.11, 25.449], [-8.96, 15.21, 25.449], [-9.399, 10.773, 25.449], [-12.795, 13.435, 25.449]]}, "structure_relaxed_by_DFT": {"cell_angstrom": [[4.275, 6.212, 0.0], [-14.025, 6.212, 0.0], [0.0, 0.0, 30.949]], "elements": ["Ni", "Ni", "Ni", "Si", "Si", "Si", "Ni", "Ni", "Ni", "Si", "Si", "Si", "Si", "Si", "Si", "Ni", "Ni", "Ni", "Si", "Si", "Si", "Ni", "Ni", "Ni", "Ni", "Ni", "Ni", "Si", "Si", "Si", "Ni", "Ni", "Ni", "Si", "Si", "Si", "Si", "Si", "Si", "Ni", "Ni", "Ni", "Si", "Si", "Si", "Ni", "Ni", "Ni", "Ni", "Ni", "Ni", "Si", "Si", "Si", "Ni", "Ni", "Ni", "Si", "Si", "Si", "Si", "Si", "Si", "Ni", "Ni", "Ni", "Si", "Si", "Si", "Ni", "Ni", "Ni", "Ni", "Ni", "Ni", "Si", "Si", "Si", "Ni", "Ni", "Ni", "Si", "Si", "Si", "Si", "Si", "Si", "Ni", "Ni", "Ni", "Si", "Si", "Si", "Ni", "Ni", "Ni", "Sb", "Sb", "Sb", "Sb", "Sb", "Sb", "Sb", "Sb", "Sb", "Sb", "Sb", "Sb", "Sb", "Sb", "Sb", "Sb", "Sb", "Sb", "Sb", "Sb", "Sb", "Sb", "Sb", "Sb", "Sb", "Sb", "Sb", "Sb", "Sb", "Sb", "Sb", "Sb", "Sb", "Sb", "Sb", "Sb", "Sb", "Sb", "Sb", "Sb", "Sb", "Sb"], "positions_angstrom": [[-5.387, 9.646, 5.5], [-11.487, 9.646, 5.5], [-3.562, 3.434, 5.5], [-7.55, 9.179, 5.784], [0.375, 2.966, 5.784], [-5.725, 2.966, 5.784], [-9.238, 10.755, 6.157], [-1.313, 4.543, 6.157], [-7.412, 4.543, 6.157], [-11.949, 6.2, 6.136], [0.251, 6.2, 6.136], [-5.849, 6.2, 6.136], [-9.584, 5.547, 6.048], [2.616, 5.547, 6.048], [-3.484, 5.547, 6.048], [-8.024, 7.055, 6.418], [-0.099, 0.843, 6.418], [-1.924, 7.055, 6.418], [-3.733, 8.477, 6.472], [-9.833, 8.477, 6.472], [-1.908, 2.265, 6.472], [-5.943, 8.16, 7.347], [-12.043, 8.16, 7.347], [-4.117, 1.948, 7.347], [-6.888, 10.644, 7.529], [1.037, 4.431, 7.529], [-5.063, 4.431, 7.529], [-7.3, 4.106, 8.31], [-9.125, 10.318, 8.31], [-1.2, 4.106, 8.31], [-9.026, 5.622, 8.47], [3.174, 5.622, 8.47], [-2.926, 5.622, 8.47], [-7.624, 7.382, 8.656], [0.301, 1.17, 8.656], [-1.525, 7.382, 8.656], [-5.173, 6.4, 8.691], [-11.273, 6.4, 8.691], [0.927, 6.4, 8.691], [-3.765, 8.162, 8.837], [-9.865, 8.162, 8.837], [-1.939, 1.95, 8.837], [-5.483, 9.692, 9.061], [-11.583, 9.692, 9.061], [-3.658, 3.48, 9.061], [-7.723, 9.371, 9.784], [0.202, 3.158, 9.784], [-5.898, 3.158, 9.784], [-8.696, 11.834, 10.069], [-0.763, 5.628, 10.051], [-6.87, 5.627, 10.054], [-9.114, 5.312, 10.77], [3.074, 5.328, 10.773], [-3.01, 5.341, 10.778], [-4.748, 6.857, 10.999], [-10.834, 6.837, 10.989], [1.355, 6.858, 11.007], [-3.325, 8.619, 11.152], [-9.43, 8.613, 11.149], [-1.5, 2.418, 11.159], [-6.984, 7.622, 11.158], [0.939, 1.41, 11.164], [-0.892, 7.618, 11.163], [-5.567, 9.372, 11.326], [-11.67, 9.37, 11.325], [-3.748, 3.171, 11.352], [-7.307, 10.86, 11.566], [0.625, 4.684, 11.565], [-5.46, 4.691, 11.54], [-7.714, 4.387, 12.313], [-9.579, 10.581, 12.355], [-1.616, 4.416, 12.336], [-2.593, 6.889, 12.513], [-8.669, 6.837, 12.508], [-0.745, 0.646, 12.495], [-4.8, 6.546, 13.337], [-10.891, 6.446, 13.261], [1.303, 6.579, 13.331], [-6.548, 8.014, 13.379], [-12.604, 7.994, 13.396], [-0.46, 8.016, 13.391], [-5.072, 9.658, 13.68], [-11.232, 9.705, 13.693], [-3.136, 3.316, 13.689], [-2.678, 8.847, 13.763], [-8.749, 8.798, 13.677], [-0.804, 2.581, 13.778], [-7.311, 10.501, 13.833], [0.627, 4.34, 13.793], [-5.446, 4.299, 13.755], [-13.268, 5.901, 14.011], [-1.104, 5.939, 14.061], [-7.139, 5.896, 14.012], [-9.415, 5.51, 14.671], [2.883, 5.516, 14.551], [-3.266, 5.424, 14.495], [-3.572, 7.582, 16.117], [0.025, 9.896, 16.211], [-7.136, 10.55, 16.372], [-3.293, 12.243, 16.618], [-10.401, 13.507, 16.27], [-6.19, 14.072, 15.695], [-14.311, 11.336, 16.483], [-0.769, 12.0, 18.056], [-1.261, 7.555, 17.854], [-8.546, 8.458, 17.919], [-4.641, 9.97, 17.779], [-11.472, 10.815, 16.883], [-8.061, 12.882, 17.857], [-11.63, 15.613, 17.952], [-2.165, 9.883, 20.108], [-2.604, 5.445, 20.108], [-5.561, 12.545, 20.108], [-6.0, 8.108, 20.108], [-8.958, 15.207, 20.108], [-9.397, 10.77, 20.108], [-12.793, 13.432, 20.108], [-3.59, 7.812, 21.618], [0.246, 9.587, 21.618], [-6.986, 10.474, 21.618], [-3.15, 12.249, 21.618], [-10.383, 13.137, 21.618], [-6.547, 14.912, 21.618], [-14.218, 11.362, 21.618], [-0.74, 11.953, 23.889], [-1.179, 7.516, 23.889], [-8.411, 8.404, 23.889], [-4.576, 10.178, 23.889], [-11.808, 11.066, 23.889], [-7.972, 12.841, 23.889], [-11.368, 15.503, 23.889], [-2.165, 9.883, 25.399], [-2.604, 5.445, 25.399], [-5.561, 12.545, 25.399], [-6.0, 8.108, 25.399], [-8.958, 15.207, 25.399], [-9.397, 10.77, 25.399], [-12.793, 13.432, 25.399]]}, "work_of_adhesion_is_capped": "The calculated work to part is larger than the metal's own work of cohesion, so the work of adhesion is the latter. The work to part is the interface's, and a margin of under about 0.1 J/m² doesn't settle which would break first.", "notes_on_the_results": {"warnings": ["The ceramic's top, from which the height is taken, is at its highest Ni, and 0.34 Å above the bare face's. Of the atoms in its outer 1 Å, 5 of 9 Ni have risen by 0.12 to 0.34 Å and 1 of 12 Si has sunk by 0.10 Å. The rest have kept their heights within 0.1 Å."]}, "run_times": ["search of a film's placings with PET-MAD (138 atoms): 140 s on 16 vCPUs (AMD EPYC).", "r²SCAN+rVV10 relaxation of a slab, 5 runs (42 to 138 atoms): 41 to 544 s each on 16 vCPUs (AMD EPYC)."]}